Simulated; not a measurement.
{"formula": "Hf2C", "space_group": "Fd-3m", "property": "optical response and colour of a metal", "method": {"name": "r²SCAN", "program": "dft", "known_error": "In our tests on 21 metals, its reflectance near 633 nm missed the measured one by 4 percentage points in the median, but by 19 to 28 in copper, TiN and AuAl₂, and in an earlier test by 38 in VN."}, "notes": ["The spectrum is that of independent particles, without local fields or spin–orbit coupling. The free electrons' damping isn't calculated, but taken as 0.1 eV. The transitions between bands are smeared by 0.1 eV, and their lifetimes, which would smooth peaks and dips, are left out.", "A reflectance is a flat surface's at normal incidence, and the colour is that of its mirror reflection in daylight. They and ε are means over polarisations. The film is free-standing and has that mean ε, and the sunlight is AM1.5G. The sphere is far smaller than the wavelength, and a value for a range is a mean over photon energy. The dip is the lowest clear local minimum from 390 to 750 nm, and its place is only rough.", "The lowest plasmon is taken as the first energy at which ε₁ rises through zero with an ε₂ under 2, or under 5 if that zero is sharp. The strongest peak of energy loss can lie far higher. Over 8 eV ε₁ often grazes zero, so the plasmon can be many eV wide, and another zero could have counted. Its energy hasn't been tested against measurement."], "values": {"unscreened_plasma_energy_of_free_electrons_eV": 2.79, "lowest_plasmon_eV": 17.13, "interband_onset_eV": null, "reflectance_percent": {"450 nm": 44, "550 nm": 46, "633 nm": 51, "650 nm": 51}, "permittivity_at_633_nm": {"ε1": -0.86, "ε2": 16}, "dip_in_reflectance": {"wavelength_nm": 550, "reflectance_percent": 46}, "interband_ε2": {"0.5 eV": 21, "0.75 eV": 53, "1 eV": 38, "1.25 eV": 31, "1.5 eV": 24, "2 eV": 16, "3 eV": 7.5, "5 eV": 8.5}, "plasmonic_quality_−ε1/ε2_at_633_nm": 0.05, "colour_CIELAB": {"L*": 75, "a*": -1, "b*": 4, "C*": 4}, "sunlight_absorbed_by_an_opaque_piece_percent": 46, "daylight_through_a_10_nm_film_percent": 31, "absorption_of_a_small_sphere_in_water_um2_per_um3": {"400 to 700 nm": 22, "700 to 1350 nm": 5.5}, "mean_interband_ε2_from_800_to_2500_nm": 36}, "structure": {"origin_choice": 2, "cell": {"a": 9.244}, "sites": [["Hf", "32e", 0.2445, 0.2445, 0.2445], ["C", "16c", 0, 0, 0]], "relaxed_in": "r²SCAN", "starting_structure": "a calculated one from the Alexandria database"}, "ground_state": {"method": "r²SCAN", "program": "dft", "energy_above_hull_meV_per_atom": 8, "magnetic_order": "none"}, "notes_on_the_results": {"notes": ["The mean ε₁ first rises through zero at 0.41 eV, but with an ε₂ of 29 that is too damped to count as a plasmon. The lowest zero that is sharp, or has little loss, is the plasmon at 17.13 eV.", "Up to 8 eV, the mean ε₂ of the transitions between bands has local peaks of 53 at 0.8 eV, 9.4 at 4.5 eV and 9.1 at 7.6 eV. It is already over 1 at 0.3 eV, the lowest energy that is looked at, so no onset is given. A clear window, in which it stays under 1 just above the plasmon, is looked for only where the plasmon lies under 5 eV.", "Between 0.5 and 5 eV, a small sphere of it in water absorbs with its most prominent peak at 2.88 eV, where its cross-section for each volume is 34 μm² per μm³ and ε is −0.39 + 7.8i. By 5 eV that cross-section has risen further, to 47. The sphere's plasmon needs ε₁ near −3.5 and a small ε₂."]}, "run_times": {"this_property": ["r²SCAN single point with independent-particle optics (12 atoms, 7×7×7 k-mesh, 100 empty bands): 17 min on 4 vCPUs (AMD EPYC)."]}}